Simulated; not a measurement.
{"step": "NH3* → NH2* + H*", "face": "NbSi₂(10-12)", "about": "Part of a network of reactions for the thermal atomic layer deposition of NbSi2 on itself. The slab was cut from the crystal at rev-vdW-DF2's lattice (a = 4.810, c = 6.607 Å), and is 7.6 Å thick, with its lowest 52% of atoms held and Si outermost. In rev-vdW-DF2 it had the lowest surface energy, by only 1 to 3%, of 24 endings of 6 low-index faces that aren't polar, each in its smallest cell, at chemical potentials midway between those of the film's equilibria with its two neighbouring solids. In rev-vdW-DF2's tests of this slab with Cl, CO and an adatom, a finer k-mesh than the energies' moved an energy of adsorption by up to 0.006 eV (0.5%), a wider cell (where the site was the same) by 0.01 eV (1.0%), and more held layers by 0.03 eV (2.5%), where the percentages are of those energies' mean size.", "method": "Plane-wave PAW DFT in our DFT code. rev-vdW-DF2 made the structures and vibrations, from starts that learned potentials proposed, and r²SCAN+rVV10, optB88-vdW and RPBE are single points on those structures. optB88-vdW is close kin to rev-vdW-DF2, so their agreement shows little, and RPBE has no dispersion, so it binds large fragments too weakly. A star marks what is adsorbed. Each fragment is alone in its cell on a clean face, where a film that grows is crowded and rough. Energies are electronic, with no zero-point energy unless they say so. The slab is Nb27Si60, with its lowest 45 atoms held, in a cell of 1.53 nm² by 22.5 Å, with a dipole correction. Its k-mesh is 2×2 shifted for structures and 3×3 shifted for energies, which are extrapolated from a Gaussian smearing of 0.2 eV. Each energy had a search for lower electronic states. rev-vdW-DF2's also tested for a magnet, and the other methods have spin only where it found one. Wavenumbers are with the slab held still, so by the reduced mass the stretch of a bond to one of its atoms is too low, by up to about half where that atom is much the lighter. Reactants and products are each at their lowest found, and apart, from runs that aren't among those timed here. Free molecules and solids were relaxed in rev-vdW-DF2 too, in cells and meshes of their own, and each method has one cutoff for them and the slab. Atoms count as bonded within 1.22 times the sum of their covalent radii plus 0.1 Å, and hollows of different stacking aren't told apart.", "search": "The learned potential PET-MAD began 18 scans and 40 guesses with the bonds half made, and refined the lowest, which it also tried at 24 other places. Another learned potential climbed from 32 copies of the lowest tops. DFT tried 4 of the lowest paths, and a lower one may exist. Moves between sites and conformers are taken to be faster than the step. One calculator jumped between all these structures, which is the likely cause of any warning on its trajectory's energy.", "known_errors": ["Against 15 barriers of small molecules on Ru, Rh, Ir and NiAl, derived from measurements (three are those of functionals that match molecular beams, one of them RPBE), the mean absolute error was 0.41 eV (46% of the mean size) in rev-vdW-DF2, 0.50 (55%) in r²SCAN+rVV10, 0.35 (39%) in optB88-vdW and 0.16 (18%) in RPBE. On average rev-vdW-DF2 put the 7 from the gas 0.56 eV (77%) too low, the 5 splittings on the surface 0.29 eV (31%) too low and the 3 recombinations 0.28 eV (22%) too high. In rev-vdW-DF2, 29 differences between them of over 0.2 eV (0.87 on average) were 58% off, and 86% had the right sign. So rev-vdW-DF2 missed our pass mark (0.2 eV and 25%, with differences under 50% off and 85% right in sign). RPBE met it. Trends between faces are barely tested. No measured case had a halogen, a precursor or a large ligand, or was on Mo or a silicide.", "A random 162 steps were searched again on PET-MAD alone, about three times as hard and from another seed. In rev-vdW-DF2 its top was over 0.1 eV lower (about 14% of a typical barrier) in 24, and that much higher in 11. Only 10 of the lower ones were converged saddles that lead to the products, and those were at most 0.5 eV lower.", "As a test of the program alone, VASP made r²SCAN+rVV10 single points on the same structures for 1099 steps of smaller fragments without spin. Its barriers differed from our DFT code's by a mean 0.004 eV (0.6% of their mean size), and by at most 0.03."], "outcome": "The top is a saddle that was converged on DFT's forces, with a negative curvature along its mode. DFT relaxations from its two sides gave the structures before and after it. Those could stop at 0.05 eV/Å, so either may be a shelf and no true minimum.", "top_above_the_reactants_eV": {"rev-vdW-DF2": 1.0, "r²SCAN+rVV10": 1.02, "optB88-vdW": 1.07, "RPBE": 1.16, "range": "0.16 eV, 15% of their mean size (0.07 eV without RPBE)"}, "top_above_the_free_molecule_eV": {"rev-vdW-DF2": 0.1, "r²SCAN+rVV10": 0.04, "optB88-vdW": 0.19, "RPBE": 0.7, "range": "0.66 eV, 256% of their mean size (0.15 eV without RPBE)", "signs": "agree"}, "reaction_energy_eV": {"rev-vdW-DF2": -0.83, "r²SCAN+rVV10": -0.95, "optB88-vdW": -0.82, "RPBE": -0.65, "range": "0.30 eV, 37% of their mean size (0.13 eV without RPBE)", "signs": "agree"}, "rates": {"about": "By transition-state theory, at kT/h over the highest in free energy of the top and the two sides, with no tunnelling, diffusion or count of equivalent paths. Where two fragments meet, a constant is per site, and is to be multiplied by both coverages. The adsorbate's atoms vibrate harmonically on a rigid slab, with imaginary modes and those under 50 cm⁻¹ raised to that, which understates the entropy of what is loosely bound.", "°C": [200, 300, 400], "forward": {"rev-vdW-DF2_zero_point_change_to_the_top_eV": -0.18, "rev-vdW-DF2_prefactor_over_the_top_at_300_°C_per_s": "2.6e+12", "log10_rate_constant_per_s": {"rev-vdW-DF2": [3.6, 5.2, 6.3], "r²SCAN+rVV10": [3.4, 5.0, 6.2], "optB88-vdW": [2.9, 4.6, 5.7], "RPBE": [1.9, 3.8, 5.1], "range": [1.7, 1.4, 1.2], "range_without_RPBE": [0.7, 0.6, 0.6]}}, "backward": {"rev-vdW-DF2_zero_point_change_to_the_top_eV": -0.05, "rev-vdW-DF2_prefactor_over_the_top_at_300_°C_per_s": "1.6e+13", "log10_rate_constant_per_s": {"rev-vdW-DF2": [-5.8, -2.5, -0.1], "r²SCAN+rVV10": [-7.3, -3.7, -1.1], "optB88-vdW": [-6.5, -3.1, -0.6], "RPBE": [-5.6, -2.3, 0.1], "range": [1.7, 1.4, 1.2], "range_without_RPBE": [1.5, 1.2, 1.0]}}, "from_the_gas": {"about": "Of an ideal gas that is trapped at every collision, and then either leaves or takes this step, on 15 sites a nm².", "collisions_per_site_and_s_at_10_Pa": [20000.0, 18000.0, 16000.0], "log10_chance_per_collision": {"rev-vdW-DF2": [-3.7, -3.6, -3.5], "r²SCAN+rVV10": [-3.0, -3.0, -3.0], "optB88-vdW": [-4.6, -4.3, -4.1], "RPBE": [-10.1, -8.8, -7.9], "range": [7.1, 5.8, 4.9], "range_without_RPBE": [1.6, 1.3, 1.1]}}}, "in_rev-vdW-DF2": {"apart": {"NH3*": "N to 1 Nb", "H*": "H to 1 Nb and 1 Si", "NH2*": "N to 1 Nb and 1 Si"}, "along_the_path": {"before": {"eV_against_the_top_on_the_structures_mesh": -0.62, "parting_N1–H2_Å": 1.03, "bonded": "N to 1 Si"}, "top": {"eV_against_the_top_on_the_structures_mesh": 0.0, "parting_N1–H2_Å": 1.36, "bonded": "N to 1 Nb and 1 Si; H to 1 Nb"}, "after": {"eV_against_the_top_on_the_structures_mesh": -1.5, "parting_N1–H2_Å": 2.71, "bonded": "N to 1 Nb and 1 Si; H to 1 Nb and 1 Si"}}, "at_the_top": {"bonds_to_the_slab_Å": {"N1–Si(s)": [1.95], "N1–Nb(s)": [2.43], "H2–Nb(s)": [1.94]}, "own_bonds_Å": {"N1–H3": 1.03, "N1–H4": 1.03}, "bader_charge_e": -0.39, "bader_charges_e": {"N1": -1.28, "H2": 0.08, "H3": 0.41, "H4": 0.4}, "work_function_eV": {"clean": 4.98, "with_it": 4.39}, "d_band_centre_of_the_bonded_atoms_when_clean_eV": 0.64, "largest_move_of_a_slab_atom_Å": 0.14, "wavenumbers_cm-1": "1260i 144 257 363 456 666 915 1070 1457 1536 3275 3408", "structure_Å": "N1 0.00 0.00 1.23; H2 1.03 0.87 1.03; H3 0.36 -0.58 2.00; H4 -0.65 0.71 1.61; Nb(s) 1.35 0.20 -0.77; Si(s) -1.01 -1.02 -0.10"}}, "notes": ["No barrier was sought between the gas and its adsorbed state."], "run_times": ["a search for a fragment's poses with the learned potential PET-MAD (91 atoms): 166 s on 16 vCPUs (AMD EPYC).", "a search for a step's saddles with the learned potential PET-MAD (91 atoms): 1,560 s on 16 vCPUs (Intel Xeon).", "rev-vdW-DF2 search for a saddle and its ends in our DFT code, with the learned potential PET-MAD choosing the steps, 2 runs (91 atoms): 537 to 703 s each on 16 vCPUs (AMD EPYC).", "rev-vdW-DF2 relaxation of a slab in our DFT code (87 atoms): 33 s on 16 vCPUs (AMD EPYC).", "rev-vdW-DF2 single point on a slab in our DFT code, with a search for lower electronic states, 3 runs (87 to 91 atoms): 16 to 310 s each on 16 vCPUs (AMD EPYC, Intel Xeon).", "r²SCAN+rVV10 single point on a slab in our DFT code, with a search for lower electronic states, 2 runs (87 to 91 atoms): 119 to 126 s each on 16 vCPUs (AMD EPYC).", "optB88-vdW single point on a slab in our DFT code, with a search for lower electronic states, 2 runs (87 to 91 atoms): 36 to 130 s each on 16 vCPUs (AMD EPYC, Intel Xeon).", "RPBE single point on a slab in our DFT code, with a search for lower electronic states, 2 runs (87 to 91 atoms): 31 to 33 s each on 16 vCPUs (AMD EPYC).", "searches for saddles and their ends with a learned potential, and not DFT (91 atoms): 17 s on one shared H100.", "rev-vdW-DF2 force constants of an adsorbate by finite differences in our DFT code (91 atoms): 430 s on 16 vCPUs (Intel Xeon)."]}